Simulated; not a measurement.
{"formula": "Sr2GeN2", "space_group": "P4_2/mbc", "property": "plasma frequency and Fermi velocity", "method": {"name": "r²SCAN", "program": "The DFT code and BoltzTraP2 26.3.1", "known_error": "In our tests on 28 metals, its plasma frequencies missed the measured ones by 13% in the median and were mostly too high, most of all in the magnets Fe and FeSn, at 1.7 and 2.6 times the measured."}, "notes": ["BoltzTraP2 interpolated the bands from 96 irreducible k-points. The sums over the Fermi surface are at 300 K, without spin–orbit coupling. The plasma frequency is Drude's, unscreened. All electrons are taken to have one mean free path λ, which isn't calculated. Correlations that make electrons heavier are left out."], "caution": "Some of these results are doubtful; see the notes after them.", "structure": {"cell": {"a": 11.768, "c": 5.387}, "sites": [["Sr", "8h", 0.0222, 0.3483, 0], ["Sr", "8h", 0.133, 0.919, 0], ["Ge", "8h", 0.2441, 0.6508, 0], ["N", "8h", 0.0989, 0.1337, 0], ["N", "8h", 0.1656, 0.5119, 0]], "relaxed_in": "r²SCAN", "starting_structure": "a measured one from the Crystallography Open Database"}, "values": {"plasma_frequency_eV": 0.29, "rms_fermi_velocity_1e5_m_per_s": 1.83, "resistivity_times_mean_free_path_1e-16_ohm_m2": null, "lowest_plasma_frequency_eV": 0.11, "highest_plasma_frequency_eV": 0.47, "resistivity_times_mean_free_path_along_best_axis_1e-16_ohm_m2": 498, "resistivity_times_mean_free_path_along_worst_axis_1e-16_ohm_m2": null}, "ground_state": {"method": "r²SCAN", "program": "dft", "energy_above_hull_meV_per_atom": 0, "magnetic_order": "none"}, "notes_on_the_results": {"notes": ["The plasma frequency is 0.11 eV in the ab plane and 0.47 along c, with a root mean square of 0.29. On their own k-mesh, these sums have 0.018 states per eV and atom at the Fermi level.", "The resistivity times λ is 5000 × 10⁻¹⁶ Ω m² in the ab plane and 498 along c, with a harmonic mean of 1200. A product of over 999 isn't given as a value, since it is only rough, and the k-mesh's noise can make it far too low.", "A plasma frequency under 0.2 eV may be mostly the k-mesh's noise.", "In this method it has few carriers, whose number rests on a slight overlap of the bands, so these figures are only rough.", "The remaining notes are on the crystal's structure and ground state.", "The ground state's bands, in r²SCAN, touch or overlap only slightly, and that functional can close a real gap."]}, "run_times": {"this_property": ["r²SCAN single point with band energies, 5 runs (40 atoms, 72 k-points): from 28 s (bands at 21 k-points) to 2.0 min (bands at 320 k-points) on 16 vCPUs (AMD EPYC), summing to 5.9 min.", "BoltzTraP2, band interpolation and Boltzmann transport, 3 runs (40 atoms, 8 bands): from 2 s (21 irreducible k-points) to 2 s (96 irreducible k-points) on 4 vCPUs, summing to 6 s.", "Together these used 95 vCPU-minutes."]}}